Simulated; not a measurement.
{"formula": "LiTlNpBr5", "space_group": "C2/c", "property": "electric field gradients and quadrupole couplings", "method": {"name": "r²SCAN+U (U = 1 eV on Np)", "program": "dft", "known_error": "In our tests on 74 crystals, none a known magnet or with a U, 83 quadrupole couplings lay typically 10% from the measured ones, but small ones can be far off, and in four salts with nearly degenerate d orbitals Fe's Mössbauer splittings were mostly 1.6 to 3 times too large."}, "notes": ["The gradients are for atoms at rest. Vzz is the tensor's principal value of largest size. A coupling is the size of eQVzz/h, for the isotope's tabulated quadrupole moment Q (Stone, IAEA, INDC(NDS)-0833, 2021). A site's number counts its element's sites in the structure's order.", "Spin–orbit coupling is left out, which can move the gradients at and beside Tl and Np. In our tests it moved some heavy elements' by next to nothing, and Bi's in Bi₂Se₃ by over half.", "We haven't compared a gradient at Tl with measurement, so the known error doesn't cover it.", "The gradients are those of the magnetic state, whose order, uneven filling of the orbitals or slight distortion can give a site a gradient or an asymmetry that the structure's symmetry forbids. Where it makes a site's atoms differ, the largest is given. An NQR line leaves out the hyperfine field of that order, which would split it.", "The remaining notes are on the crystal's structure and ground state.", "The ground state's moments on neptunium are the spins alone, without the orbital moments that spin–orbit coupling brings. The real moments on neptunium, and their order, may be quite different, or they may vanish.", "With spin–orbit coupling a gap in r²SCAN+U is usually too narrow, so it needn't be nearer the real one than the gap without.", "r²SCAN+U can choose the wrong magnetic order, or give one to a crystal that really has none."], "caution": "Some of these results are doubtful; see the notes after them.", "values": {"sites": {"Li": {"Vzz_1e21_V_per_m2": 0.026, "asymmetry": 0.4, "isotope": "7Li", "quadrupole_coupling_size_MHz": 0.025, "highest_NQR_line_MHz": 0.013}, "Tl": {"Vzz_1e21_V_per_m2": 14.1, "asymmetry": 0.25}, "Np": {"Vzz_1e21_V_per_m2": null}, "Br1": {"Vzz_1e21_V_per_m2": -10.0, "asymmetry": 0.95, "Vzz_axis": "at 89° to its shortest bond (to Np)", "isotope": "79Br", "quadrupole_coupling_size_MHz": 74.8, "highest_NQR_line_MHz": 42.7}, "Br2": {"Vzz_1e21_V_per_m2": 6.9, "asymmetry": 0.72, "Vzz_axis": "at 38° to its shortest bond (to Li)", "isotope": "79Br", "quadrupole_coupling_size_MHz": 51.5, "highest_NQR_line_MHz": 27.9}, "Br3": {"Vzz_1e21_V_per_m2": 7.08, "asymmetry": 0.3, "Vzz_axis": "at 34° to its shortest bond (to Li)", "isotope": "79Br", "quadrupole_coupling_size_MHz": 52.9, "highest_NQR_line_MHz": 26.8}}}, "structure": {"cell": {"a": 9.296, "b": 12.735, "c": 10.494, "beta": 112.56}, "sites": [["Li", "4e", 0, 0.3119, 0.25], ["Tl", "4e", 0, 0.635, 0.25], ["Np", "4a", 0, 0, 0], ["Br", "4e", 0, 0.9012, 0.25], ["Br", "8f", 0.1267, 0.2001, 0.1239], ["Br", "8f", 0.1816, 0.4322, 0.4423]], "relaxed_in": "r²SCAN+U (U = 1 eV on Np)", "starting_structure": "a calculated one from the Alexandria database"}, "ground_state": {"method": "r²SCAN+U", "program": "dft", "energy_above_hull_meV_per_atom": 51, "magnetic_order": "ferromagnetic", "kind_of_order_is_decided_in_this_method": false}, "notes_on_the_results": {"notes": ["In 10²¹ V/m², Vzz comes out as −13.2 (asymmetry 0.87) at Np. That isn't given as a value, since the f shell may be partly filled, and this calculation can't be relied on for which of its orbitals are filled.", "By Löwdin's projections, Br1's p orbital along the axis of Vzz holds 1.86 electrons, and the two across it 1.74 each on average; Br2's p orbital along the axis of Vzz holds 1.78 electrons, and the two across it 1.85 each on average; Br3's p orbital along the axis of Vzz holds 1.78 electrons, and the two across it 1.85 each on average. These counts move charge from anions to cations, so they compare only between sites with like neighbours, and to about 0.03 electron. In our tests an imbalance of under 0.2 electron followed the gradient poorly.", "Where the asymmetry is near 1, Vzz's sign and axis say little.", "The remaining notes are on the crystal's structure and ground state.", "The magnetic order is undecided, since the lowest states are too close to rank with confidence.", "The electrons with a U may settle in several states, and this is the lowest that a search found in this cell."]}, "run_times": {"this_property": ["r²SCAN+U single point with electric field gradients (16 atoms, 96 k-points, spin-polarised): 32 s on 16 vCPUs (AMD EPYC).", "r²SCAN+U single point (16 atoms, 96 k-points, spin-polarised): 91 s on 16 vCPUs (Intel Xeon).", "Together these used 33 vCPU-minutes."]}}